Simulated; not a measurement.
{"formula": "NaAsSe2", "space_group": "Pbca", "property": "relaxed structure and ground state", "method": {"name": "SCAN", "program": "VASP 6.6.1", "in_general": "The crystal is relaxed with density functional theory in VASP, a plane-wave PAW code, using SCAN, a meta-GGA functional, with spin. DFT starts from a learned potential's guess (PET-MAD or PET-OMat) where that lies near the starting structure, and from the starting structure too where the guess goes far. A few collinear magnetic orders are tried wherever a moment survives, and the relaxation keeps the starting symmetry unless such an order lowers it. All this is at 0 K, for perfectly ordered crystals, without zero-point energy, spin–orbit coupling, a Hubbard U or long-range dispersion forces. VASP gives the energies, forces and stresses, and our own optimiser moves the atoms and the cell, with the stress corrected for the finite cutoff."}, "values": {"volume_Å3_per_atom": 26.29, "density_g_per_cm3": 4.04, "formation_energy_eV_per_atom": -0.64, "band_gap_eV": 1.29, "least_direct_gap_eV": 1.29, "magnetic_order": "none"}, "structure": {"cell": {"a": 5.836, "b": 24.241, "c": 11.893}, "sites": [["Na", "8c", 0.2152, 0.2513, 0.1247], ["Na", "8c", 0.2409, 0.4981, 0.6254], ["As", "8c", 0.2096, 0.6085, 0.8544], ["As", "8c", 0.2422, 0.1424, 0.3547], ["Se", "8c", 0.1611, 0.1259, 0.1537], ["Se", "8c", 0.2158, 0.2377, 0.3741], ["Se", "8c", 0.2099, 0.1243, 0.6533], ["Se", "8c", 0.2408, 0.5133, 0.8746]], "relaxed_in": "SCAN", "starting_structure": "a measured one from the Crystallography Open Database", "before_relaxation": {"space_group": "Pbca", "cell": {"a": 5.83, "b": 24.27, "c": 11.82}, "sites": [["Na", "8c", 0.199, 0.2481, 0.1247], ["Na", "8c", 0.2401, 0.5007, 0.6266], ["As", "8c", 0.2122, 0.6122, 0.8565], ["As", "8c", 0.2252, 0.1385, 0.3559], ["Se", "8c", 0.1426, 0.1219, 0.1553], ["Se", "8c", 0.2031, 0.2331, 0.3734], ["Se", "8c", 0.2068, 0.1284, 0.6553], ["Se", "8c", 0.2405, 0.5182, 0.8761]]}}, "measured": ["Measured at an unlisted temperature: a = 5.830 Å, b = 24.270 Å and c = 11.820 Å (Eisenmann and Schäfer, Zeitschrift für anorganische und allgemeine Chemie 456, 87, 1979; COD 1527333). The relaxed volume is 0.6% larger. In the measured cell, the relaxed fractional coordinates put every atom within 0.15 Å of its measured place."], "notes_on_the_results": {"notes": ["Relaxed NaAsSe₂: space group Pbca, 64 atoms in the primitive cell, 26.29 Å³ per atom, 4.04 g/cm³", "Neighbours: Na1 and Na2 have 6 Se at 2.93 to 3.09 Å [NaSe₆ octahedron, angles 77 to 106°]. As1 and As2 have 3 Se at 2.33 to 2.48 Å [AsSe₃ trigonal pyramid]. Se1 and Se3 have 2 As at 2.47 to 2.48 Å (102° apart) and 2 Na at 3.03 to 3.09 Å. Se2 and Se4 have 1 As at 2.33 Å and 4 Na at 2.93 to 3.00 Å.", "Formation energy: −0.640 eV per atom, from bcc Na (space group Im-3m), grey As (space group R-3m) and trigonal Se (space group P3_121).", "Magnetism: no moments survive from a start with parallel spins.", "Band gap (SCAN): 1.29 eV, direct, at Γ."]}, "run_times": {"this_calculation": ["The learned potential PET-MAD, first guess at the structure, which DFT may not use (64 atoms): 12 s on 4 vCPUs (Intel Xeon).", "VASP, SCAN single point, 2 runs (64 atoms): 22 min (12 k-points) and 26 min (6 k-points, spin-polarised, light settings) on 16 vCPUs.", "The learned potential PET-OMat, finite-difference Hessian to precondition DFT's relaxation, 2 runs (64 atoms): 14 to 17 s each on 4 vCPUs.", "VASP, SCAN relaxation, 2 runs (64 atoms): 61 min (6 k-points, 10 steps) and 63 min (12 k-points, 6 steps) on 32 vCPUs (AMD EPYC).", "VASP, SCAN single point with band energies (64 atoms, 8 k-points, bands at 61 k-points): 2.0 h on 16 vCPUs (AMD EPYC).", "Together these used 111 vCPU-hours."]}}